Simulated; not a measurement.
{"formula": "CrNb2Se2S4", "space_group": "Pm", "property": "altermagnetism and spin splitting", "method": {"name": "r²SCAN+rVV10", "program": "dft", "known_error": "Its classing of a given order agreed with a second analysis for all 137 antiferromagnets in our tests, so it is as sure as the calculated order and structure."}, "notes": ["The remaining notes are on the crystal's structure and ground state.", "Without a U, r²SCAN+rVV10 can turn an insulating sulfide or selenide with moments into a metal, as r²SCAN did GaV₄S₈ in our tests, though most such metals had no gap in HSE06 either.", "r²SCAN+rVV10 can give a metal moments that are too large, or that the real one lacks, and can choose the wrong order."], "values": {"is_altermagnet": false, "largest_spin_moment_within_a_sphere_μB": 2.32}, "structure": {"cell": {"a": 5.781, "b": 3.339, "c": 18.759, "beta": 95.95}, "sites": [["Cr", "1a", 0, 0, 0], ["Cr", "1b", 0.4964, 0.5, 1], ["Nb", "1a", 0.2133, 0, 0.6637], ["Nb", "1a", 0.7756, 0, 0.3325], ["Nb", "1b", 0.2775, 0.5, 0.3325], ["Nb", "1b", 0.7114, 0.5, 0.6637], ["Se", "1a", 0.3024, 0, 0.9163], ["Se", "1a", 0.3588, 0, 0.0837], ["Se", "1b", 0.8053, 0.5, 0.9167], ["Se", "1b", 0.8614, 0.5, 0.0833], ["S", "1a", 0.0804, 0, 0.2492], ["S", "1a", 0.1363, 0, 0.4159], ["S", "1a", 0.8526, 0, 0.5805], ["S", "1a", 0.9085, 0, 0.7472], ["S", "1b", 0.3522, 0.5, 0.5799], ["S", "1b", 0.4086, 0.5, 0.7477], ["S", "1b", 0.5803, 0.5, 0.2487], ["S", "1b", 0.6366, 0.5, 0.4164]], "relaxed_in": "r²SCAN+rVV10", "starting_structure": "a calculated one from the Alexandria database"}, "ground_state": {"method": "r²SCAN+rVV10", "program": "dft", "energy_above_hull_meV_per_atom": 98, "magnetic_order": "antiferromagnetic"}, "notes_on_the_results": {"notes": ["In the calculated order, spins are opposed in all of the Cr1–Cr2 pairs at 3.32 Å and in none of the Cr1–Cr1 pairs at 3.34 Å. An element's sites are numbered as they come in the structure. The real crystal's pattern can be another.", "It isn't an altermagnet, since a translation takes one spin's atoms to the other's, which makes the two spins' bands the same at every k-point. None of the orders that were searched is one.", "The remaining notes are on the crystal's structure and ground state.", "The crystal's structure is within 0.1 Å of space group R3m.", "The crystal's relaxation began in space group P3m1 with 9 atoms in the primitive cell, and didn't keep that symmetry."]}}